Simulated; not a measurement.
{"formula": "Ag2MoI4O14", "space_group": "C2/c", "property": "relaxed structure and ground state", "method": {"name": "r²SCAN0", "program": "dft", "in_general": "The crystal is relaxed with density functional theory in a plane-wave PAW code, using r²SCAN0, a hybrid of r²SCAN with a quarter of exact exchange, with spin. DFT starts from a learned potential's guess (PET-MAD or PET-OMat) where that lies near the starting structure, and from the starting structure too where the guess goes far. A few collinear magnetic orders are tried wherever a moment survives, and the relaxation keeps the starting symmetry unless such an order lowers it. All this is at 0 K, for perfectly ordered crystals, without zero-point energy, spin–orbit coupling, a Hubbard U or long-range dispersion forces. Here r²SCAN relaxes each crystal first and searches its magnetic orders. r²SCAN0 then relaxes it again on a coarser k-mesh, and its energy is corrected to the usual mesh by the change that r²SCAN shows between the two. In HSE06, where we tested it, that leaves an error of about 2 meV per atom in an insulator, and up to 20 in a metal. Where both functionals give a crystal no moments and a gap of over 0.15 eV, and r²SCAN shows that the coarser mesh displaces its structure, that is corrected in the same way.", "caveats": ["Here k is in the reciprocal axes of the conventional cell. r²SCAN0 is meant for wide gaps. In our tests, those that it put under 5 eV were 0.8 eV too wide on average."]}, "structure": {"cell": {"a": 12.609, "b": 5.673, "c": 17.528, "beta": 99.59}, "sites": [["Ag", "8f", 0.1772, -0.0017, 0.4614], ["Mo", "4e", 0, 0.92, 0.25], ["I", "8f", 0.0417, 0.4124, 0.5885], ["I", "8f", 0.2122, 0.5076, 0.8263], ["O", "8f", 0.0121, 0.1579, 0.8587], ["O", "8f", 0.0507, 0.312, 0.9965], ["O", "8f", 0.1073, 0.1027, 0.2561], ["O", "8f", 0.1135, 0.3768, 0.7506], ["O", "8f", 0.1258, 0.3899, 0.3906], ["O", "8f", 0.1581, 0.2563, 0.5695], ["O", "8f", 0.236, 0.2512, 0.1236]], "relaxed_in": "r²SCAN0", "starting_structure": "a measured one from the Crystallography Open Database", "before_relaxation": {"space_group": "C2/c", "cell": {"a": 12.629, "b": 5.703, "c": 17.521, "beta": 99.78}, "sites": [["Ag", "8f", 0.1768, 0.0036, 0.461], ["Mo", "4e", 0, 0.9341, 0.25], ["I", "8f", 0.0413, 0.3962, 0.5886], ["I", "8f", 0.213, 0.4908, 0.8254], ["O", "8f", 0.0134, 0.1367, 0.8604], ["O", "8f", 0.0485, 0.3008, 0.9992], ["O", "8f", 0.1087, 0.1181, 0.2569], ["O", "8f", 0.1119, 0.3606, 0.7482], ["O", "8f", 0.127, 0.4086, 0.3911], ["O", "8f", 0.1612, 0.2468, 0.571], ["O", "8f", 0.2321, 0.2707, 0.1258]]}}, "values": {"volume_Å3_per_atom": 14.72, "density_g_per_cm3": 5.61, "formation_energy_eV_per_atom": -0.542, "band_gap_eV": 4.54, "least_direct_gap_eV": 4.64, "magnetic_order": "none"}, "measured": ["Measured at an unlisted temperature: a = 12.629 Å, b = 5.703 Å, c = 17.521 Å and β = 99.78° (Sun et al., Dalton Transactions, 2009; COD 7024506). The relaxed volume is 0.6% smaller. In the measured cell, the relaxed fractional coordinates put every atom within 0.13 Å of its measured place."], "notes_on_the_results": {"notes": ["Relaxed Ag₂MoI₄O₁₄: space group C2/c, 42 atoms in the primitive cell, 14.72 Å³ per atom, 5.61 g/cm³", "Neighbours: Ag has 6 O at 2.43 to 2.67 Å [1 more O at 3.15 Å]. Mo has 6 O (2 at 1.69, 2 at 1.94 and 2 at 2.21 Å, the nearest two 104° apart) [MoO₆ octahedron, uneven bonds, angles 77 to 104°]. I1 has 5 O (3 at 1.79 to 1.90 and 2 at 2.26 to 2.47 Å). I2 has 3 O (1 at 1.78, 1 at 1.79 and 1 at 1.82 Å) [IO₃ trigonal pyramid]. O1 has 1 I at 1.90 Å, 1 Mo at 1.94 Å (I–O–Mo 133°) and 1 Ag at 2.67 Å. O2 and O5 have 2 I (1 at 1.79 to 1.82 and 1 at 2.26 to 2.47 Å) and 1 Ag at 2.52 to 2.57 Å. O3 has 1 Mo at 1.69 Å. O4 has 1 I at 1.82 Å and 1 Mo at 2.21 Å (I–O–Mo 133°). O6 has 1 I at 1.79 Å and 2 Ag at 2.44 and 2.63 Å. O7 has 1 I at 1.78 Å and 1 Ag at 2.43 Å (I–O–Ag 128°). The shortest Ag–Ag distance is 3.51 Å.", "Formation energy: −0.542 eV per atom, from fcc Ag (space group Fm-3m), bcc Mo (space group Im-3m), solid I₂ (space group Cmce) and O₂ molecules.", "Magnetism: no moments.", "r²SCAN had relaxed the crystal to 14.76 Å³ per atom.", "Band gap (r²SCAN0): 4.54 eV, indirect, from the zone-boundary point k = (1, 0, 0) to a point near k = (0.1, 0.43, 0.02). The least direct gap is 4.64 eV, at a point near k = (0.8, 0.03, −0.1). On this structure r²SCAN's gap is 2.45 eV, from the zone-boundary point k = (1, 0, 0) to Γ, and its least direct gap is 2.53 eV. Here k is in the reciprocal axes of the conventional cell. r²SCAN0 is meant for wide gaps. In our tests, those that it put under 5 eV were 0.8 eV too wide on average."]}, "run_times": {"this_calculation": ["The learned potential PET-MAD, first guess at the structure, which DFT may not use (42 atoms): 20 s on 4 vCPUs (AMD EPYC).", "r²SCAN single point, 2 runs (42 atoms): 11 s (15 k-points, spin-polarised) and 14 s (80 k-points) on 16 vCPUs (AMD EPYC).", "r²SCAN single point (42 atoms, 12 k-points): 33 s on 4 vCPUs (Intel Xeon).", "r²SCAN relaxation, 2 runs (42 atoms): 22 s (80 k-points, 2 steps) and 26 s (15 k-points, 12 steps) on 16 vCPUs (AMD EPYC).", "r²SCAN0 relaxation (42 atoms, 12 k-points, 10 steps): 3.5 min on 16 vCPUs (AMD EPYC).", "r²SCAN single point with band energies, 3 runs (42 atoms, 15 k-points): from 7 s (bands at 10 k-points) to 27 s (bands at 64 k-points) on 16 vCPUs, summing to 58 s.", "r²SCAN0 single point with band energies (42 atoms, 15 k-points, bands at 5 k-points): 83 s on 32 vCPUs (Intel Xeon).", "Together these used 2.3 vCPU-hours."]}}